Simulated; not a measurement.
{"formula": "Rb2Zn3RuF12", "space_group": "R-3m", "property": "relaxed structure and formation energy", "method": {"name": "r²SCAN", "program": "dft", "known_error": "On oxides and halides in our tests, it missed measured formation enthalpies by 0.07 eV per atom and volumes by 1% on average. Its competing phases and elements may have used any of our builds. Put on one zero, their energies agreed within 0.13 meV per atom in nine of ten, but about one magnetic run in fifty ended in another state."}, "notes": ["A learned potential took the relaxation's first steps, and DFT finished it. No distortion of lower symmetry was looked for, except any that an order of spins or orbitals brings, so the crystal may be unstable against one.", "The hull is built from a list of measured and predicted phases of these elements, in the same method. Most of those were relaxed by a learned potential and then loosely by DFT, which in a few left the potential's cell as it was.", "In our tests the cohesive energies of 22 transition metals missed by 0.4 eV per atom on average, and a compound carries its elements' errors in proportion.", "A label such as F1 counts that element's sites, in the structure's order.", "The formation energy is relative to bcc Rb, hcp Zn, hcp Ru and F₂ molecules.", "Our list of phases has no other structure of this formula, so none was compared.", "The calculation leaves out spin–orbit coupling, which is strong on Ru, and can change or remove the moments, and with them the order and any gap.", "r²SCAN can choose the wrong magnetic order, or give one to a crystal that really has none."], "caution": "Some of these results are doubtful; see the notes after them.", "values": {"formation_energy_eV_per_atom": -2.545, "energy_above_hull_meV_per_atom": 52, "cohesive_energy_eV_per_atom": 3.81, "band_gap_eV": 0.79, "gap_is_direct": false, "least_direct_gap_eV": 0.81, "density_g_per_cm3": 4.06, "volume_Å3_per_atom": 15.81, "magnetic_order": "ferromagnetic", "kind_of_order_is_decided_in_this_method": false, "net_moment_μB_per_formula_unit": 2.0, "dimensions_of_bonding": 3, "is_polar": false, "nearest_neighbours_Å": {"Ru–F": 1.92, "Zn–F": 1.97, "Rb–F": 2.92}, "neighbours": {"Rb": "9 F (3 at 2.92, 3 at 3.41 and 3 at 3.42 Å) [6 more F at 3.67 Å]", "Zn": "6 F (4 at 1.97 and 2 at 2.14 Å) [ZnF₆ octahedron, angles 85 to 95°]", "Ru": "6 F at 1.92 Å [RuF₆ octahedron, angles 86 to 94°]", "F1": "1 Ru at 1.92 Å, 1 Zn at 2.14 Å (Ru–F–Zn 135°) and 1 Rb at 3.41 Å", "F2": "2 Zn at 1.97 Å (135° apart) and 2 Rb at 2.92 and 3.42 Å"}, "shortest_distances_of_other_pairs_Å": {"Zn–Zn": 3.63, "Zn–Ru": 3.75, "Rb–Rb": 3.78}, "lowest_mixture_of_other_formulas": [{"formula": "ZnF2", "space_group": "P4_2/mnm", "share_of_atoms": 0.5, "formation_energy_eV_per_atom": -2.591, "structure_is_from": "the Materials Project"}, {"formula": "Rb2RuF6", "space_group": "P-3m1", "share_of_atoms": 0.5, "formation_energy_eV_per_atom": -2.604, "structure_is_from": "OQMD"}], "energy_above_that_mixture_meV_per_atom": 52}, "structure": {"cell": {"a": 7.264, "c": 18.685}, "sites": [["Rb", "6c", 0, 0, 0.3988], ["Zn", "9d", 0.5, 0, 0.5], ["Ru", "3a", 0, 0, 0], ["F", "18h", 0.1297, 0.8703, 0.9453], ["F", "18h", 0.133, 0.867, 0.189]], "relaxed_in": "r²SCAN", "before_relaxation": {"source": "a calculated one from the Alexandria database", "space_group": "R-3m", "cell": {"a": 7.365, "c": 19.237}, "sites": [["Rb", "6c", 0, 0, 0.3976], ["Zn", "9d", 0.5, 0, 0.5], ["Ru", "3a", 0, 0, 0], ["F", "18h", 0.1287, 0.8713, 0.9449], ["F", "18h", 0.1336, 0.8664, 0.1902]]}}, "notes_on_the_results": {"notes": ["Another state ties with parallel spins, which are shown by convention.", "Through its 6 F, Zn shares corners with 4 Zn (Zn–F–Zn 135°) and 2 Ru. Through its 6 F, Ru shares corners with 6 Zn. That count leaves out Rb.", "The magnetic order is undecided, since the lowest states are too close to rank with confidence. The spins lie 7.3 Å or more apart and hardly couple, so they would be paramagnetic at all but the lowest temperatures.", "The band gap is indirect, from the zone-boundary point k = (0.5, 0, 0.5) to the zone-boundary point k = (0, 0.5, 1). Both edges of the gap belong to the minority spin. The least direct gap within one spin lies at the zone-boundary point k = (0, 0.5, 1). Here k is in the reciprocal axes of the conventional cell.", "Without a U, the gap in r²SCAN of a compound with moments on an open d shell can be several times too narrow."]}, "run_times": {"relaxation_and_ground_state": ["The learned potential PET-MAD, first guess at the structure, which DFT may not use (18 atoms): 14 s on 4 vCPUs (Intel Xeon).", "r²SCAN single point, 3 runs (18 atoms): from 9 s (4×4×4 k-mesh, light settings) to 18 s (50 k-points, spin-polarised) on 4 vCPUs (Intel Xeon), summing to 40 s.", "r²SCAN single point, 7 runs (spin-polarised): from 5 s (18 atoms, 200 k-points) to 23 s (36 atoms, 75 k-points) on 16 vCPUs, summing to 83 s.", "r²SCAN relaxation (18 atoms, 4×4×4 k-mesh, spin-polarised, 6 steps): 6 s on 16 vCPUs (AMD EPYC).", "r²SCAN single point with band energies, 2 runs (18 atoms, 150 k-points, spin-polarised): 8 s (bands at 45 k-points) and 28 s (bands at 63 k-points) on 16 vCPUs.", "Together these used 37 vCPU-minutes."]}}